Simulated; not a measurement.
{"formula": "CsVCl3", "space_group": "P6_3/mmc", "property": "effective masses", "method": {"name": "r²SCAN+U+rVV10 without spin–orbit coupling or phonons, as the bare bands' conductivity masses, averaged over each edge's carriers at 300 K", "program": "The DFT code and BoltzTraP2 26.3.1"}, "notes": ["A carrier's mass is the harmonic mean over directions.", "The distance to the next band is the least at one k-point, among the states within 0.1 eV of the edge.", "The masses are averaged over magnetic domains.", "The moments are held in their order, which a real crystal may have lost at 300 K. Another order, even of nearly the same energy, can halve or double a heavy mass.", "These masses can depend strongly on the U, and with the same U two codes differed by a quarter in one of our tests. Real carriers in such a crystal may hop as small polarons, which are left out.", "The remaining notes are on the crystal's structure and ground state.", "In our tests on five chlorides and bromides, the gap in r²SCAN with a U was up to 1.5 eV too narrow.", "r²SCAN+U+rVV10 can choose the wrong magnetic order, or give one to a crystal that really has none."], "caution": "Some of these results are doubtful; see the notes after them.", "structure": {"cell": {"a": 7.182, "c": 6.005}, "sites": [["Cs", "2c", "1/3", "2/3", 0.25], ["V", "2a", 0, 0, 0], ["Cl", "6h", 0.8404, 0.6808, 0.25]], "relaxed_in": "r²SCAN+U+rVV10 (U = 1 eV on V)", "starting_structure": "a measured one from the Crystallography Open Database"}, "values": {"electron_mass_mₑ": 5.2, "electron_masses_by_direction_mₑ": {"in the ab plane": 6.2, "along c": 3.9}, "electron_density_of_states_mass_mₑ": 4.7, "effective_density_of_conduction_states_at_300_K_per_cm3": 2.5e+20, "distance_to_the_next_conduction_band_of_its_spin_eV": 0.0, "hole_mass_mₑ": 14, "hole_masses_by_direction_mₑ": {"in the ab plane": 18, "along c": 10}, "hole_density_of_states_mass_mₑ": 16, "effective_density_of_valence_states_at_300_K_per_cm3": 1.5e+21, "distance_to_the_next_valence_band_of_its_spin_eV": 0.0}, "ground_state": {"method": "r²SCAN+U+rVV10", "program": "dft", "energy_above_hull_meV_per_atom": 0, "magnetic_order": "antiferromagnetic"}, "notes_on_the_results": {"notes": ["HSE06 puts a band edge in another valley, so the masses may differ from these.", "The magnetic cell is twice as large as the crystal's primitive cell. That folds the bands, so the next band can be the same one, brought from another wavevector.", "The remaining notes are on the crystal's structure and ground state.", "An estimate puts this formula's other structure higher. It rests on a stored DFT result in the DFT code's r²SCAN+U, shifted by a fit to the scale of the DFT code's r²SCAN+U+rVV10. Only the shift depends on a structure that a learned potential relaxed."], "on_the_method": {"known_error": "We have no test on magnets or on bands as narrow as its electrons' and holes', whose masses depend strongly on the functional and the U, and whose real carriers often hop as small polarons."}}, "run_times": {"this_property": ["r²SCAN+U+rVV10 single point with band energies, 5 runs (20 atoms, 72 k-points, spin-polarised): from 17 s (bands at 28 k-points) to 2.0 min (bands at 320 k-points) on 16 vCPUs (AMD EPYC), summing to 5.7 min.", "BoltzTraP2, band interpolation and Boltzmann transport (20 atoms, 20 bands, 268 irreducible k-points): 6 s on 4 vCPUs (Intel Xeon).", "Together these used 91 vCPU-minutes."]}}